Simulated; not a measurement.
{"fragment": "CH3CH2CH", "formula": "C3H6", "face": "ScSi(010)", "about": "Part of a network of reactions for the thermal atomic layer deposition of ScSi on itself. The slab was cut from the crystal at rev-vdW-DF2's lattice (a = 3.975, b = 9.870, c = 3.658 Å), and is 7.6 Å thick, with its lowest 50% of atoms held and Sc and Si outermost. In rev-vdW-DF2 it had the lowest surface energy of 26 endings of 9 low-index faces that aren't polar, each in its smallest cell, at chemical potentials midway between those of the film's equilibria with its two neighbouring solids. In rev-vdW-DF2's tests of this slab with Cl, CO and an adatom, a finer k-mesh than the energies' moved an energy of adsorption by up to 0.01 eV (0.6%), a wider cell (where the site was the same) by 0.007 eV (0.3%), and more held layers by 0.02 eV (1.1%), where the percentages are of those energies' mean size. Its low work function can bring the program's warning of density in the vacuum, but 7.5 Å more vacuum moved the energies of HN(CH₃)₂, CH₃ and Br by at most 0.001 eV (0.1% of their binding).", "method": "Plane-wave PAW DFT. rev-vdW-DF2 made the structures and vibrations, from starts that learned potentials proposed, and r²SCAN+rVV10, optB88-vdW and RPBE are single points on those structures. optB88-vdW is close kin to rev-vdW-DF2, so their agreement shows little, and RPBE has no dispersion, so it binds large fragments too weakly. A star marks what is adsorbed. Each fragment is alone in its cell on a clean face, where a film that grows is crowded and rough. Energies are electronic, with no zero-point energy unless they say so. The slab is Sc32Si32, with its lowest 32 atoms held, in a cell of 1.16 nm² by 25 Å, with a dipole correction. Its k-mesh is 2×2 shifted for structures and 3×3 for energies, which are extrapolated from a Gaussian smearing of 0.2 eV. Each energy had a search for lower electronic states. rev-vdW-DF2's also tested for a magnet, and the other methods have spin only where it found one. Free molecules and solids were relaxed in rev-vdW-DF2 too, in cells and meshes of their own, and each method has one cutoff for them and the slab. Atoms count as bonded within 1.22 times the sum of their covalent radii plus 0.1 Å, and hollows of different stacking aren't told apart. Wavenumbers are with the slab held still, so by the reduced mass the stretch of a bond to one of its atoms is too low, by up to about half where that atom is much the lighter.", "search": "The learned potential PET-MAD relaxed 112 starts, which were made by docking it at random sites. It then tried 64 changes to the lowest. Another learned potential relaxed 144 more starts. DFT relaxed 5 of the proposed structures.", "known_errors": ["Against 9 binding energies of H, O and small molecules on Ru, Rh and Ir, derived from measurements, the mean absolute error was 0.33 eV (29% of the mean size) in rev-vdW-DF2, 0.49 (43%) in r²SCAN+rVV10, 0.33 (29%) in optB88-vdW and 0.29 (25%) in RPBE. In rev-vdW-DF2, all of them were too strong. RPBE's error is mostly that of NH₃ and two alkanes, which it binds too weakly or not at all. In rev-vdW-DF2, 7 differences between them of over 0.2 eV (0.61 on average) were 25% off, and 100% had the right sign. So rev-vdW-DF2 missed our pass mark (0.2 eV and 25%, with differences under 50% off and 85% right in sign). Trends between faces are barely tested. No measured case had a halogen, a precursor or a large ligand, or was on Mo or a compound.", "A random 75 early fragments were searched again, about three times as hard and from another seed. In rev-vdW-DF2 that found a state over 0.1 eV lower (3% of a mean formation energy) in 6 of them, by at most 0.8 eV. The larger ones among them had had about 50 to 65 starts on PET-MAD, where later ones have 112."], "formation_energy_eV": {"reaction": "3 CH4(g) → CH3CH2CH* + 3 H2(g)", "rev-vdW-DF2": 2.36, "r²SCAN+rVV10": 2.62, "optB88-vdW": 2.31, "RPBE": 3.43, "range": "1.12 eV, 42% of their mean size (0.31 eV without RPBE)", "signs": "agree"}, "in_rev-vdW-DF2": {"bonded": "C to 2 Sc and 1 Si; H to 1 Sc (×2); C to 1 Sc", "bonds_to_the_slab_Å": {"C1–Si(s)": [1.95], "C1–Sc(s)": [2.37, 2.53], "H2–Sc(s)": [2.29], "C6–Sc(s)": [2.81], "H9–Sc(s)": [2.29]}, "own_bonds_Å": {"C1–H2": 1.12, "C1–C3": 1.54, "C3–H4": 1.1, "C3–H5": 1.11, "C3–C6": 1.54, "C6–H7": 1.11, "C6–H8": 1.1, "C6–H9": 1.11}, "bader_charge_e": -1.34, "bader_charges_e": {"C1": -1.13, "H2": -0.08, "C3": 0.07, "H4": -0.01, "H5": -0.06, "C6": -0.04, "H7": -0.04, "H8": 0.01, "H9": -0.07}, "work_function_eV": {"clean": 2.93, "with_it": 2.89}, "d_band_centre_of_the_bonded_atoms_when_clean_eV": 1.38, "largest_move_of_a_slab_atom_Å": 0.11, "wavenumbers_cm-1": "94 109 139 184 231 311 367 423 479 767 867 974 1033 1061 1141 1237 1282 1304 1424 1426 1502 2700 2788 2804 2868 2919 2980", "poses_and_their_eV_above_it_on_the_structures_mesh": [["C to 2 Sc and 1 Si; H to 1 Sc (×2); C to 1 Sc", 0.0], ["C to 2 Sc and 1 Si; H to 1 Sc; C to 1 Sc", 0.03], ["C to 2 Sc and 1 Si; H to 1 Sc (×2); C to 1 Sc", 0.05], ["C to 2 Sc; C to 1 Sc; H to 1 Sc", 0.13]], "structure_Å": "C1 0.00 0.00 1.30; H2 -0.51 -0.97 1.54; C3 0.57 0.64 2.57; H4 -0.03 0.28 3.43; H5 1.61 0.33 2.79; C6 0.54 2.18 2.60; H7 -0.43 2.57 2.24; H8 0.69 2.58 3.62; H9 1.39 2.58 2.01; Si(s) 0.71 0.62 -0.41; Sc(s) 0.87 -2.03 0.06; Sc(s) -1.95 0.56 0.07; Sc(s) 0.49 3.30 0.02"}, "run_times": ["a search for a fragment's poses with the learned potential PET-MAD (73 atoms): 377 s on 16 vCPUs (AMD EPYC).", "relaxations with a learned potential, and not DFT (73 atoms): 34 s on one shared H100.", "rev-vdW-DF2 relaxation of a slab, 6 runs (64 to 73 atoms): 64 to 280 s each on 16 vCPUs (AMD EPYC, Intel Xeon).", "rev-vdW-DF2 single point on a slab, with a search for lower electronic states, 3 runs (64 to 73 atoms): 26 to 278 s each on 16 vCPUs (AMD EPYC, Intel Xeon).", "r²SCAN+rVV10 single point on a slab, with a search for lower electronic states, 2 runs (64 to 73 atoms): 99 to 357 s each on 16 vCPUs (AMD EPYC, Intel Xeon).", "optB88-vdW single point on a slab, with a search for lower electronic states, 2 runs (64 to 73 atoms): 34 to 99 s each on 16 vCPUs (AMD EPYC, Intel Xeon).", "RPBE single point on a slab, with a search for lower electronic states, 2 runs (64 to 73 atoms): 48 to 68 s each on 16 vCPUs (Intel Xeon).", "rev-vdW-DF2 force constants of an adsorbate by finite differences in the DFT code, 2 runs (73 atoms): 328 to 511 s each on 16 vCPUs (AMD EPYC)."]}